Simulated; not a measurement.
{"formula": "CsCuMn2I8", "space_group": "P-3", "property": "electric field gradients and quadrupole couplings", "method": {"name": "r²SCAN+U+rVV10 (U = 1.7 eV on Mn)", "program": "dft", "known_error": "In our tests on 74 crystals, none a known magnet or with a U, 83 quadrupole couplings lay typically 10% from the measured ones, but small ones can be far off, and in four salts with nearly degenerate d orbitals Fe's Mössbauer splittings were mostly 1.6 to 3 times too large."}, "notes": ["The gradients are for atoms at rest. Vzz is the tensor's principal value of largest size. A coupling is the size of eQVzz/h, for the isotope's tabulated quadrupole moment Q (Stone, IAEA, INDC(NDS)-0833, 2021). A site's number counts its element's sites in the structure's order.", "Spin–orbit coupling is left out, which can move the gradients at and beside I. In our tests it moved some heavy elements' by next to nothing, and Bi's in Bi₂Se₃ by over half.", "The gradients are those of the magnetic state, whose order, uneven filling of the orbitals or slight distortion can give a site a gradient or an asymmetry that the structure's symmetry forbids. Where it makes a site's atoms differ, the largest is given. An NQR line leaves out the hyperfine field of that order, which would split it.", "The remaining notes are on the crystal's structure and ground state.", "r²SCAN binds monovalent Cu in halides too weakly against divalent Cu and the metal, by 0.3 to 0.5 eV for each Cu atom in our tests against measurement. So it makes the real CuCl, CuBr and CuI unstable, and halides with less Cu too stable.", "r²SCAN+U+rVV10 can choose the wrong magnetic order, or give one to a crystal that really has none."], "caution": "The crystal's structure or ground state is in some doubt; see the notes after the results.", "values": {"sites": {"Cs": {"Vzz_1e21_V_per_m2": 0.05, "asymmetry": 0.0, "isotope": "133Cs", "quadrupole_coupling_size_MHz": 0.004, "highest_NQR_line_MHz": 0.0009}, "Cu": {"Vzz_1e21_V_per_m2": -0.36, "asymmetry": 0.0, "Vzz_axis": "along c", "isotope": "63Cu", "quadrupole_coupling_size_MHz": 1.9, "highest_NQR_line_MHz": 0.949}, "Mn": {"Vzz_1e21_V_per_m2": -0.58, "asymmetry": 0.0, "isotope": "55Mn", "quadrupole_coupling_size_MHz": 4.67, "highest_NQR_line_MHz": 1.4}, "I1": {"Vzz_1e21_V_per_m2": 25.9, "asymmetry": 0.0, "isotope": "127I", "quadrupole_coupling_size_MHz": 430, "highest_NQR_line_MHz": 129}, "I2": {"Vzz_1e21_V_per_m2": 39.6, "asymmetry": 0.8, "isotope": "127I", "quadrupole_coupling_size_MHz": 658, "highest_NQR_line_MHz": 180}}}, "structure": {"cell": {"a": 7.172, "c": 9.952}, "sites": [["Cs", "1a", 0, 0, 0], ["Cu", "1b", 0, 0, 0.5], ["Mn", "2d", "1/3", "2/3", 0.2666], ["I", "2d", "1/3", "2/3", -0.0009], ["I", "6g", -0.0266, 0.298, 0.3372]], "relaxed_in": "r²SCAN+U+rVV10 (U = 1.7 eV on Mn)", "starting_structure": "a calculated one from the Alexandria database"}, "ground_state": {"method": "r²SCAN+U+rVV10", "program": "dft", "energy_above_hull_meV_per_atom": 96, "magnetic_order": "ferrimagnetic"}, "notes_on_the_results": {"notes": ["By Löwdin's projections, Cu's d orbitals hold 9.59 electrons, and dxy + dx²−y² − (dxz + dyz)/2 − dz² is 0.00, with z along the axis of Vzz. These counts move charge from anions to cations, so they compare only between sites with like neighbours, and to about 0.03 electron. A positive imbalance makes Vzz more positive, but uneven p orbitals, which aren't counted, often outweigh it.", "At Cs, Mn, I1 and I2, a coarser mesh of k-points may change the gradient by up to a quarter, or by 0.04 × 10²¹ V/m² where it is small.", "The remaining notes are on the crystal's structure and ground state.", "The Mn ions lie on a symmetry axis and, by a rough count from the net moment, may have their d level partly filled. Uniform strains that split it led to no clearly lower state, but no run started from a Jahn–Teller distortion that alternates from ion to ion. So r²SCAN+U+rVV10 could have missed a gap that needs such a distortion, or an order of the orbitals or charges.", "The electrons with a U may settle in several states, and this is the lowest that a search found in this cell.", "The crystal comes out as a metal with its U, which suits insulators: a U favours moments, and an order of charges or orbitals that would open a gap can be missed."]}, "run_times": {"this_property": ["r²SCAN+U+rVV10 single point with electric field gradients, 2 runs (12 atoms, spin-polarised): 83 s (192 k-points) and 2.9 min (486 k-points) on 16 vCPUs (Intel Xeon).", "r²SCAN+U+rVV10 single point (12 atoms, 192 k-points, spin-polarised): 2.3 min on 16 vCPUs (Intel Xeon).", "Together these used 1.8 vCPU-hours."]}}